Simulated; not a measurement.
{"formula": "Rb3CaPb2Cl9", "space_group": "P-3m1", "property": "refractive index and optical absorption", "method": {"name": "r²SCAN with spin–orbit coupling, by independent particles, with the shift that would give HSE06's gap without the coupling, and without excitons, local fields or phonons", "program": "dft", "known_error": "In our tests it missed 15 measured gaps of compounds of Tl, Pb or Bi by 0.4 eV on average, mostly too low, and eight refractive indices were 4% too high."}, "notes": ["Each transition is smeared by 0.1 eV, which limits how well an onset is placed.", "In our tests on five halides of Tl or Pb, HSE06's gap with the coupling was 0.4 to 1.0 eV narrower than the measured one.", "The remaining notes are on the crystal's structure and ground state.", "Without spin–orbit coupling, the gap in r²SCAN+rVV10 of a halide of Tl or Pb is typically about 10% too narrow.", "With spin–orbit coupling a gap in r²SCAN+rVV10 is usually too narrow, so it needn't be nearer the real one than the gap without."], "values": {"refractive_index_at_long_wavelengths": 1.79, "electronic_permittivity": 3.21, "refractive_index_at_589_nm": 1.86, "birefringence_at_long_wavelengths": 0.007, "birefringence_at_589_nm": 0.007, "abbe_number": 15, "onset_of_direct_absorption_at_1_per_μm_eV": 3.18, "onset_above_band_gap_eV": 0.02, "onset_of_direct_absorption_at_10_per_μm_eV": 3.99, "direct_absorption_at_589_nm_per_μm": 0, "efficiency_of_an_ideal_solar_cell_0.5_μm_thick_by_direct_absorption_percent": 2.8}, "structure": {"cell": {"a": 7.782, "c": 9.65}, "sites": [["Rb", "1a", 0, 0, 0], ["Rb", "2d", "1/3", "2/3", 0.3546], ["Ca", "1b", 0, 0, 0.5], ["Pb", "2d", "1/3", "2/3", 0.8287], ["Cl", "3e", 0.5, 0, 0], ["Cl", "6i", 0.1629, 0.8371, 0.6576]], "relaxed_in": "r²SCAN+rVV10", "starting_structure": "a calculated one from the Alexandria database"}, "ground_state": {"method": "r²SCAN+rVV10", "program": "dft", "energy_above_hull_meV_per_atom": 74, "magnetic_order": "none"}, "notes_on_the_results": {"notes": ["Every transition is moved up by 0.40 eV, which without the coupling would make the least direct gap 4.22 eV, as in HSE06. The coupling narrows r²SCAN's least direct gap by 1.06 eV, to 2.76 eV, which the shift makes 3.16 eV. It narrows r²SCAN's band gap by 1.06 eV, and the same change turns the 4.22 eV in HSE06 into 3.16 eV.", "All polarisations reach 1 per μm together, at 3.18 eV.", "Up to 10 eV, the mean ε₂, smoothed by 0.1 eV, has 5 peaks, of which the lowest in energy and the most prominent are 1.2 at 4.2 eV, 2.7 at 4.9 eV, 2.8 at 5.6 eV and 3.2 at 9.3 eV.", "Sunlight (AM1.5G) offers 1.2 mA/cm² above the band gap of 3.16 eV, of which a film 500 nm thick on a mirror, with no reflection at its front, absorbs 1.1. With only the radiative loss of a perfect absorber with that gap, a film's efficiency would be 2.8%.", "Without the coupling, by the same functional and shift, absorption would reach 1 per μm at 4.28 eV, which is 0.06 eV above its band gap of 4.22 eV; the spread between polarisations would be 0.10 eV; the index at 589 nm would be 1.81; the Abbe number would be 21.4; a film's efficiency would be 0.0%."]}, "run_times": {"this_property": ["r²SCAN single point, 2 runs (15 atoms): 12 s (18 k-points) and 25 s (100 k-points) on 4 vCPUs (Intel Xeon).", "r²SCAN single point with band energies (15 atoms, 18 k-points, bands at 44 k-points): 13 s on 16 vCPUs (Intel Xeon).", "r²SCAN single point with band energies (15 atoms, 18 k-points, bands at 3 k-points): 14 s on 4 vCPUs (Intel Xeon).", "HSE06 single point with band energies (15 atoms, 18 k-points, bands at 1 k-point): 26 s on 16 vCPUs (Intel Xeon).", "r²SCAN+SOC single point with band energies (15 atoms, 18 k-points, with a search for the band edges over many further k-points): 11 s on 16 vCPUs (Intel Xeon).", "r²SCAN+SOC single point with independent-particle optics (15 atoms, 4×4×4 k-mesh, 12×12×12 k-mesh for the optics, 312 bands): 18 min on 16 vCPUs (Intel Xeon).", "r²SCAN single point with independent-particle optics (15 atoms, 4×4×4 k-mesh, 12×12×12 k-mesh for the optics, 156 bands): 82 s on 16 vCPUs (Intel Xeon).", "r²SCAN single point with independent-particle optics (15 atoms, 36 k-points, 156 bands, k·p interpolation between the k-points): 67 s on 4 vCPUs (Intel Xeon).", "Together these used 5.5 vCPU-hours."]}}